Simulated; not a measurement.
{"formula": "Mg2InNbO6", "space_group": "R3", "property": "piezoelectric response", "method": {"name": "r²SCAN, from the Berry phases and stresses of strained cells, the Born charges and the vibrations at Γ, at 0 K", "program": "dft", "known_error": "In our tests of r²SCAN on three crystals like wurtzite, d₃₃ was 2 to 20% from the measured one, and a soft crystal's coefficients, or those whose electrons' and atoms' parts largely cancel, can be much further off."}, "notes": ["The coefficients are the independent ones of one domain, in Voigt's notation, with x along a and y in the plane of a and b. e is for a held strain, and d for a free crystal. Both change sign in the inverted crystal.", "The remaining notes are on the crystal's structure and ground state.", "In a wide-gap oxide of Ti, V, Nb, Ta, Mo or W, the gap in r²SCAN is typically 0 to 15% below the measured edge of absorption, by our tests."], "caution": "Some of these results are doubtful; see the notes after them.", "values": {"largest_longitudinal_e_C_per_m2": 0.91, "largest_longitudinal_d_pC_per_N": 6.4, "largest_shear_d_pC_per_N": 13.0, "size_of_hydrostatic_d_pC_per_N": 0.5, "largest_longitudinal_g_mV_m_per_N": 41.9, "largest_thickness_coupling_k2_percent": 2.0, "largest_shear_thickness_coupling_k2_percent": 8.1, "largest_clamped_film_e31f_C_per_m2": 1.13, "largest_harvesting_figure_GPa": 8.6, "e_C_per_m2": {"e11": -0.33, "e14": 0.2, "e15": 0.79, "e22": 0.39, "e31": -0.04, "e33": -0.14}, "d_pC_per_N": {"d11": -1.8, "d14": 3.4, "d15": 10.7, "d22": 3.1, "d31": 0.0, "d33": -0.6}, "elastic_constants_GPa": {"C11": 293, "C12": 126, "C13": 97.1, "C33": 263, "C44": 78.1, "C14": 10.3, "C15": -5.6}}, "structure": {"cell": {"a": 5.243, "c": 14.12}, "sites": [["Mg", "3a", 0, 0, 0], ["Mg", "3a", 0, 0, 0.4976], ["In", "3a", 0, 0, 0.7128], ["Nb", "3a", 0, 0, 0.207], ["O", "9b", 0.01, 0.7148, 0.1064], ["O", "9b", 0.0275, 0.3426, 0.2678]], "relaxed_in": "r²SCAN", "starting_structure": "a calculated one from the Alexandria database"}, "ground_state": {"method": "r²SCAN", "program": "dft", "energy_above_hull_meV_per_atom": 26, "magnetic_order": "none"}, "notes_on_the_results": {"notes": ["The longitudinal e is largest in size along (x, y, z) = (0.21, 0.88, 0.43), at +0.91 C/m². Of that, +0.02 comes from the electrons with the atoms held, and +0.89 from the atoms' shifts.", "A plate's most nearly longitudinal thickness vibration has a coupling k² of up to 2.0%, with the plate's normal along (x, y, z) = (0.17, 0.88, 0.45). Along it, the static permittivity with the cell held is 16.1, and the stiffness against stretching is 272 GPa. A shear thickness vibration's k² is up to 8.1%, with the normal along (x, y, z) = (0.64, 0.77, 0.00). Its motion is along (x, y, z) = (−0.42, 0.30, 0.86), with an e of 0.94 C/m² in size and a stiffness at zero field of 73.8 GPa. The static permittivity along that normal is 15.3.", "In a film that its substrate holds in the plane, the transverse coefficient e₃₁,f, which is the charge on its faces for a stretch in the plane, is up to 1.13 C/m² in size, with the film's normal along (x, y, z) = (−0.06, 0.86, 0.50). With that normal, e₃₁,f is −1.13 C/m² for a stretch along (x, y, z) = (0.60, −0.37, 0.71), against −0.43 for one across that. Of the −1.13, −0.01 comes from the electrons with the atoms held, and −1.12 from the atoms' shifts. The harvesting figure e₃₁,f²/ε is up to 8.6 GPa, with the normal along (x, y, z) = (−0.04, 0.87, 0.48), where the film's relative permittivity is 16.7.", "In size, the largest longitudinal d is 6.4 pC/N, along (x, y, z) = (0.16, 0.89, 0.44). The largest voltage coefficient g of a plate with electrodes on its faces, which is d over the free crystal's permittivity, both along its normal, is 41.9 mV m/N, along (x, y, z) = (0.16, 0.90, 0.42). The largest shear coefficient of any cut is 13.0 pC/N in size, with the field along (x, y, z) = (0.66, 0.75, 0.04), and the shear in a plane that contains the field. The hydrostatic coefficient, which is the polarisation that an equal pressure on all sides gives, is 0.5 pC/N in size. For a field along the polar axis, in whichever sense gives the larger result, the least of the three principal strain coefficients is 0.0 pC/N. That is no further from zero than its error of 0.8 pC/N, so its sign isn't settled."]}, "run_times": {"this_property": ["r²SCAN DFPT Γ-point phonons, permittivity and Born charges with their ground state (10 atoms, 98 k-points, further k-points of its own for the field's response): 18 s on 16 vCPUs (AMD EPYC).", "r²SCAN single point with Berry-phase polarisation, 5 runs (10 atoms, 5×5×5 k-mesh): 10 to 17 s each on 4 vCPUs (AMD EPYC), summing to 75 s.", "Together these used 9.8 vCPU-minutes."]}}